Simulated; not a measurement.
{"formula": "MgBeTe2", "space_group": "P-4m2", "property": "infrared spectrum", "method": {"name": "r²SCAN+rVV10, from the harmonic vibrations at Γ and the Born charges, with the response to a field in r²SCAN", "program": "dft", "known_error": "In our tests of r²SCAN on 200 measured infrared and Raman lines of 41 crystals, half of the frequencies were within 1.6% and nine in ten within 7%, soft ones worst, but no intensity was compared with a measurement."}, "notes": ["By symmetry, the optical modes are A1, seen in Raman spectra alone; and 2B2 + 3E, seen in both Raman and infrared spectra.", "Only a few kinds of bond are examined in naming a mode's motion, so it may also stretch others.", "The lines are at their harmonic, transverse frequencies. Stability away from Γ wasn't calculated. Intensities are areas, averaged over directions and for a mole of the formula as it's written. A relative one has the largest as 100, and is null where symmetry forbids the line. Brackets give the direction of the field that is absorbed. Only the main shares of the kinetic energy are given.", "The values leave out spin–orbit coupling.", "The remaining notes are on the crystal's structure and ground state.", "The gap in r²SCAN+rVV10 is typically 20 to 30% too narrow, by our tests.", "With spin–orbit coupling a gap in r²SCAN+rVV10 is usually too narrow, so it needn't be nearer the real one than the gap without."], "structure": {"cell": {"a": 4.203, "c": 6.247}, "sites": [["Mg", "1a", 0, 0, 0], ["Be", "1c", 0.5, 0.5, 0.5], ["Te", "2g", 0, 0.5, 0.2847]], "relaxed_in": "r²SCAN+rVV10", "starting_structure": "a calculated one from the Alexandria database"}, "values": {"infrared_active_lines": 5, "strongest_line_cm-1": 367, "its_intensity_km_per_mol": 929, "total_intensity_km_per_mol": 1548, "highest_polar_longitudinal_frequency_cm-1": 468, "lines": [{"frequency_cm-1": 74, "symmetry": "E (⊥ c)", "relative_intensity": 0, "raman_active": true, "kinetic_energy": "Te 88%"}, {"frequency_cm-1": 144, "symmetry": "A1", "relative_intensity": null, "raman_active": true, "kinetic_energy": "Te 100%"}, {"frequency_cm-1": 247, "symmetry": "E (⊥ c)", "relative_intensity": 18, "raman_active": true, "kinetic_energy": "Mg 82%, Te 17%"}, {"frequency_cm-1": 295, "symmetry": "B2 (∥ c)", "relative_intensity": 35, "raman_active": true, "kinetic_energy": "Mg 87%"}, {"frequency_cm-1": 367, "symmetry": "E (⊥ c)", "relative_intensity": 100, "raman_active": true, "kinetic_energy": "Be 93%", "motion": "stretches Be–Te"}, {"frequency_cm-1": 456, "symmetry": "B2 (∥ c)", "relative_intensity": 13, "raman_active": true, "kinetic_energy": "Be 94%", "motion": "stretches Be–Te"}]}, "ground_state": {"method": "r²SCAN+rVV10", "program": "dft", "energy_above_hull_meV_per_atom": 69, "magnetic_order": "none"}, "notes_on_the_results": {"notes": ["The Born charges, as means over directions and each element's atoms, are 1.89 for Mg, 1.69 for Be and −1.79 for Te. A line's dipole needn't follow from the mean Born charges, since their principal values run from 1.29 to 1.90 for Be."]}, "run_times": {"this_property": ["r²SCAN+rVV10 finite-difference Γ-point phonons with their ground state (4 atoms, 150 k-points): 14 s on 16 vCPUs (AMD EPYC).", "r²SCAN DFPT permittivity and Born charges with their ground state (4 atoms, 150 k-points, further k-points of its own for the field's response): 26 s on 4 vCPUs (AMD EPYC).", "Together these used 5.5 vCPU-minutes."]}}